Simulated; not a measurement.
{"reaction": "WO(OtBu)4 → WO(OtBu)3 + OtBu", "what": "Loss of OtBu from tetrakis(tert-butoxo)oxotungsten as a radical, in the gas", "ligands": {"OtBu": "tert-butoxo"}, "about": "Each species is calculated as one uncharged molecule in vacuum, in its lowest form found, whatever its form in a real solid, liquid or vapour. Molecules are chosen to fill series, and some have never been made.", "series": ["Loss of X from W(O)X4 as a radical, in the gas"], "method": {"program": "The DFT code, in Gaussian basis sets, with all electrons and scalar relativity (X2C).", "structures": "Shapes, conformers and spins were searched with the learned potential OrbMol-v2. The lowest few of each spin were then relaxed in PBE0-D3(BJ), which also gave the harmonic vibrations. That used x2c-TZVPPall on C and H, and the energies' basis on other atoms.", "energies": "Single points on those structures, each with a search for lower electronic states, in x2c-TZVPPall (quadruple zeta from K on) with added diffuse functions, and with no counterpoise correction. Open shells are unrestricted, and so is a singlet where that lowers it. Each species has the spin that is lowest in ωB97M-V, which is the main method. ωB97M(2) is a double hybrid. Its second-order term can fail badly for a partly filled d shell, above all in the first row.", "thermal_terms": "An ideal gas at 1 bar, of rigid rotors with PBE0-D3(BJ)'s unscaled harmonic vibrations. The entropy of modes under about 100 cm⁻¹ is damped by Grimme's formula. Only one conformer counts, so entropies and free energies of floppy molecules are rough. All the methods share these terms, and the spin–orbit shift.", "charges_and_bond_orders": "Intrinsic charges and spin populations come from the DFT code's own form of intrinsic atomic orbitals, and bond orders are Wiberg–Mayer indices in similar orbitals.", "spin_orbit_coupling": "Its shift is that of self-consistent two-component PBE0, in a triple-zeta basis with spin–orbit core potentials on heavy atoms. A light degenerate radical has its first-order lowering instead, and a free F, Cl or Br atom has its hydride's shift plus that lowering (an atom's from the DFT code's built-in PBE atom)."}, "check_against_measurements": "This reaction counts as unchecked, as the check had too few cases like it. On 30 measured transition metals' bond enthalpies (nearly all to F, Cl or methyl, and none of them to Zr or Hf), ωB97M-V is off by a mean of 18 kJ/mol (4.8%), and passes the marks that were set beforehand.", "check_of_the_search": "Of 139 random reactions that were searched again, with 2.5 times the effort and other random starts, 0 of 263 species and 2 of 32 saddles came out over 4 kJ/mol lower. The largest fall in a barrier was 41 kJ/mol (13%). The reaction enthalpies moved by a mean of 0.1 kJ/mol (0.04%). That leaves out 1 whose repeat hadn't ended.", "products_less_reactants": {"enthalpy_at_298_K_kJ_per_mol": {"ωB97M-V": 342.6, "PBE0-D3(BJ)": 337.1, "r²SCAN-D4": 351.4, "ωB97M(2)": 362.0}, "agreement": "The 4 values agree on its sign. They span 25 kJ/mol, or 7% of ωB97M-V's.", "its_parts_kJ_per_mol": {"ωB97M-V electronic energy": 355.7, "spin–orbit shift": -2.9, "PBE0-D3(BJ) zero-point energy": -12.4, "heating to 298 K": 2.2}, "PBE0-D3(BJ)_entropy_at_298_K_J_per_mol_K": 232, "ωB97M-V_Gibbs_energy_at_1_bar_kJ_per_mol": {"298 K": 273, "500 K": 225, "700 K": 178}, "D3(BJ)_dispersion's_part_of_PBE0's_value_kJ_per_mol": 32.3}, "the_broken_bond_in_PBE0-D3(BJ)": {"ligand": "OtBu", "distances_Å": {"W–O": 1.892}, "bond_order": 0.84, "relaxed_force_constant_N_per_m": 338, "ligand's_intrinsic_charge_e": -0.35, "ligand's_Bader_charge_e": -0.55, "electronic_energy_to_part_the_unrelaxed_fragments_kJ_per_mol": 460, "their_relaxation_afterwards_kJ_per_mol": {"the rest": -104, "the ligand": -6}}, "ceilings_on_the_rate": {"method": "A rough ceiling, as no path was searched: the equilibrium constant, times the rate at which the two products would rejoin if every collision of hard spheres 5 Å across did so, and at most kT/h. A barrier to rejoining, a change of spin or the need to line up makes the real rate lower, perhaps by powers of ten. It's the forward rate alone, in the high-pressure limit, so a small molecule at a reactor's pressure can be far slower, and a surface far faster. The rates aren't checked against measurements, and an error of 10 kJ/mol changes one 8-fold at 300 °C. The methods share their entropies, whose error can be tenfold too, and isn't in the spread.", "200 °C": {"log10_of_the_rate_per_s": {"ωB97M-V": -15.9, "PBE0-D3(BJ)": -15.3, "r²SCAN-D4": -16.9, "ωB97M(2)": -18.0}, "spread_across_methods_in_powers_of_ten": 2.7, "in_ωB97M-V": {"set_by": "the products' parting", "ΔH_kJ_per_mol": 341, "log10_of_the_prefactor_of_exp(−ΔH/RT)_per_s": 21.7}}, "300 °C": {"log10_of_the_rate_per_s": {"ωB97M-V": -9.3, "PBE0-D3(BJ)": -8.8, "r²SCAN-D4": -10.1, "ωB97M(2)": -11.1}, "spread_across_methods_in_powers_of_ten": 2.3, "in_ωB97M-V": {"set_by": "the products' parting", "ΔH_kJ_per_mol": 340, "log10_of_the_prefactor_of_exp(−ΔH/RT)_per_s": 21.6}}, "400 °C": {"log10_of_the_rate_per_s": {"ωB97M-V": -4.7, "PBE0-D3(BJ)": -4.3, "r²SCAN-D4": -5.4, "ωB97M(2)": -6.2}, "spread_across_methods_in_powers_of_ten": 1.9, "in_ωB97M-V": {"set_by": "the products' parting", "ΔH_kJ_per_mol": 338, "log10_of_the_prefactor_of_exp(−ΔH/RT)_per_s": 21.5}}}, "species": [{"species": "WO(OtBu)4", "name": "tetrakis(tert-butoxo)oxotungsten", "formula": "C16H36O5W", "spin": "singlet", "starts_relaxed": {"by the learned potential": 48, "by DFT, until clearly higher": 3}, "in_PBE0-D3(BJ)": {"bonds_to_the_centre": [{"ligand": "O", "count": 1, "distances_Å": {"W–O": 1.691}, "bond_order": 1.82, "relaxed_force_constant_N_per_m": 901, "ligand's_intrinsic_charge_e": -0.59}, {"ligand": "OtBu", "count": 4, "distances_Å": {"W–O": 1.892}, "bond_order": 0.84, "relaxed_force_constant_N_per_m": 338, "ligand's_intrinsic_charge_e": -0.35}], "angles_degrees": {"O–W–O": [86, 104, 105, 150, 151]}, "centre's_charge_e": {"intrinsic": 1.99, "Bader": 3.11}, "dipole_moment_D": 0.88, "highest_filled_level_eV": -7.41, "orbital_gap_eV": 5.65, "zero_point_energy_kJ_per_mol": 1331.4, "entropy_at_298_K_J_per_mol_K": 769, "strongest_harmonic_infrared_bands_[cm⁻¹,km/mol]": [[563, 261], [989, 1528], [1206, 663], [1387, 149], [3137, 327]], "atoms_Å": "W 0.000 0.000 0.000; O 0.996 -0.100 -1.363; C 2.389 -2.461 0.665; C 1.040 -2.629 1.346; C 0.502 -4.032 1.104; C 1.130 -2.349 2.837; O 0.097 -1.719 0.784; H 3.102 -3.188 1.056; H 2.294 -2.612 -0.411; H 2.784 -1.460 0.837; H 0.404 -4.229 0.035; H 1.179 -4.775 1.529; H -0.476 -4.153 1.571; H 0.152 -2.486 3.303; H 1.457 -1.326 3.009; H 1.838 -3.032 3.310; C 1.153 2.675 2.520; C 1.989 1.652 1.768; C 2.621 2.255 0.524; C 3.065 1.079 2.678; O 1.136 0.569 1.401; H 0.719 2.221 3.412; H 1.773 3.520 2.826; H 0.346 3.040 1.888; H 3.313 3.052 0.800; H 1.858 2.670 -0.133; H 3.172 1.493 -0.030; H 3.649 0.321 2.156; H 3.743 1.870 3.006; H 2.616 0.625 3.562; C -1.191 2.340 -2.303; C -1.414 2.666 -0.835; C -0.921 4.072 -0.529; C -2.878 2.525 -0.450; O -0.657 1.774 -0.020; H -1.545 1.336 -2.533; H -1.728 3.051 -2.934; H -0.129 2.394 -2.548; H -1.057 4.304 0.528; H -1.479 4.804 -1.115; H 0.138 4.172 -0.774; H -3.013 2.774 0.604; H -3.214 1.504 -0.613; H -3.494 3.200 -1.048; C -2.928 -2.497 -0.088; C -2.402 -1.608 -1.203; C -1.457 -2.366 -2.121; C -3.558 -1.027 -2.004; O -1.718 -0.509 -0.605; H -2.105 -2.864 0.521; H -3.610 -1.933 0.550; H -3.468 -3.349 -0.505; H -0.627 -2.788 -1.555; H -1.048 -1.698 -2.881; H -1.986 -3.179 -2.621; H -3.191 -0.362 -2.786; H -4.131 -1.828 -2.475; H -4.229 -0.463 -1.354"}}, {"species": "WO(OtBu)3", "name": "tris(tert-butoxo)oxotungsten", "formula": "C12H27O4W", "spin": "doublet", "⟨S²⟩_in_ωB97M-V": 0.753, "starts_relaxed": {"by the learned potential": 48, "by DFT, until clearly higher": 3}, "in_PBE0-D3(BJ)": {"bonds_to_the_centre": [{"ligand": "O", "count": 1, "distances_Å": {"W–O": 1.702}, "bond_order": 1.81, "relaxed_force_constant_N_per_m": 857, "ligand's_intrinsic_charge_e": -0.64}, {"ligand": "OtBu", "count": 1, "distances_Å": {"W–O": 1.904}, "bond_order": 0.87, "relaxed_force_constant_N_per_m": 381, "ligand's_intrinsic_charge_e": -0.38}, {"ligand": "OtBu", "count": 1, "distances_Å": {"W–O": 1.86}, "bond_order": 0.93, "relaxed_force_constant_N_per_m": 418, "ligand's_intrinsic_charge_e": -0.33}, {"ligand": "OtBu", "count": 1, "distances_Å": {"W–O": 1.889}, "bond_order": 0.92, "relaxed_force_constant_N_per_m": 406, "ligand's_intrinsic_charge_e": -0.37}], "angles_degrees": {"O–W–O": [93, 110, 111, 115]}, "centre's_charge_e": {"intrinsic": 1.72, "Bader": 2.65}, "centre's_intrinsic_spin_population": 0.88, "dipole_moment_D": 3.9, "highest_filled_level_eV": -4.62, "orbital_gap_eV": 3.59, "zero_point_energy_kJ_per_mol": 997.9, "entropy_at_298_K_J_per_mol_K": 678, "strongest_harmonic_infrared_bands_[cm⁻¹,km/mol]": [[960, 252], [962, 265], [989, 412], [1202, 304], [3139, 151]], "atoms_Å": "W 0.000 0.000 0.000; O 0.787 -1.185 0.934; C -2.818 -1.854 1.506; C -2.769 -0.390 1.100; C -2.285 0.468 2.260; C -4.125 0.089 0.610; O -1.884 -0.278 -0.020; H -3.169 -2.465 0.673; H -1.823 -2.199 1.793; H -3.493 -2.000 2.351; H -2.986 0.409 3.094; H -2.200 1.514 1.960; H -1.311 0.126 2.623; H -4.069 1.133 0.298; H -4.875 0.002 1.397; H -4.447 -0.508 -0.244; C 1.401 3.256 -1.268; C 0.343 3.059 -0.197; C -1.054 3.158 -0.787; C 0.523 4.038 0.948; O 0.536 1.747 0.350; H 2.398 3.152 -0.839; H 1.315 4.248 -1.714; H 1.284 2.510 -2.057; H -1.810 2.969 -0.024; H -1.189 2.434 -1.594; H -1.224 4.155 -1.197; H 0.412 5.064 0.596; H 1.515 3.926 1.388; H -0.221 3.855 1.725; C 0.355 -1.238 -4.030; C -0.597 -1.069 -2.858; C -1.062 -2.424 -2.349; C -1.775 -0.190 -3.246; O 0.167 -0.411 -1.837; H 0.723 -0.265 -4.361; H -0.149 -1.722 -4.869; H 1.211 -1.848 -3.738; H -0.206 -3.014 -2.017; H -1.573 -2.973 -3.143; H -1.750 -2.302 -1.513; H -1.420 0.780 -3.600; H -2.349 -0.654 -4.051; H -2.433 -0.037 -2.391"}}, {"species": "OtBu", "name": "tert-butoxyl radical", "formula": "C4H9O", "smiles": "CC(C)(C)[O]", "spin": "doublet", "⟨S²⟩_in_ωB97M-V": 0.754}], "run_times": ["search over shapes, conformers and spins, with the learned potential OrbMol-v2, 3 runs (14 to 58 atoms): 17 to 1,608 s each on 4 vCPUs (AMD EPYC, Intel Xeon).", "PBE0-D3(BJ) relaxations and vibrations, in the DFT code (58 atoms): 1,312 s on 32 vCPUs (AMD EPYC).", "single points in four functionals, with PBE0's charges and bond orders, in the DFT code (58 atoms): 464 s on 32 vCPUs (AMD EPYC).", "PBE0-D3(BJ) relaxations and vibrations, in the DFT code (44 atoms): 8,097 s on 16 vCPUs (AMD EPYC).", "single points in four functionals, with PBE0's charges and bond orders, in the DFT code (44 atoms): 894 s on 16 vCPUs (AMD EPYC).", "PBE0-D3(BJ) relaxations and vibrations, in the DFT code (14 atoms): 50 s on 4 vCPUs (AMD EPYC).", "single points in four functionals, with PBE0's charges and bond orders, in the DFT code (14 atoms): 85 s on 4 vCPUs (AMD EPYC).", "PBE0 single points without and with spin–orbit coupling, in the DFT code (58 atoms): 45 s on 32 vCPUs (AMD EPYC).", "PBE0 single points without and with spin–orbit coupling, in the DFT code (44 atoms): 440 s on 16 vCPUs (AMD EPYC).", "PBE0 single points without and with spin–orbit coupling, in the DFT code (14 atoms): 50 s on 4 vCPUs (AMD EPYC).", "PBE0-D3(BJ) single points of the two unrelaxed fragments, in the DFT code (44 atoms): 63 s on 16 vCPUs (AMD EPYC)."]}